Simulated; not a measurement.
{"fragment": "MoF6", "formula": "MoF6", "covered_by": "Si*, 21 in the cell, or 16.9 a nm²", "face": "tetragonal MoSi₂(112)", "about": "Part of a network of reactions for the thermal atomic layer deposition of MoSi2 on itself. The slab was cut from the crystal at rev-vdW-DF2's lattice (a = 3.215, c = 7.867 Å), and is 8.3 Å thick, with its lowest 57% of atoms held and Si outermost. In rev-vdW-DF2 it had the lowest surface energy of 19 endings of 9 low-index faces that aren't polar, each in its smallest cell, at chemical potentials midway between those of the film's equilibria with its two neighbouring solids. In rev-vdW-DF2's tests of this slab with Cl, CO and an adatom, a finer k-mesh than the energies' moved an energy of adsorption by up to 0.02 eV (1.8%), a wider cell (where the site was the same) by 0.03 eV (2.3%), and more held layers by 0.09 eV (7.4%), where the percentages are of those energies' mean size. Its outer atoms shift off their symmetric places, in patterns that lie within 0.02 eV a cell of one another. The film is taken to be this form of the crystal, though it may grow in another, or be amorphous.", "method": "Plane-wave PAW DFT in our DFT code. rev-vdW-DF2 made the structures and vibrations, from starts that learned potentials proposed, and r²SCAN+rVV10, optB88-vdW and RPBE are single points on those structures. optB88-vdW is close kin to rev-vdW-DF2, so their agreement shows little. RPBE has no dispersion, so it binds large fragments too weakly, to the slab and to each other. A star marks what is adsorbed. Energies are electronic, with no zero-point energy unless they say so. PET-MAD ran with D3 dispersion. The slab is Mo24Si60, with its lowest 48 atoms held, in a cell of 1.24 nm² by 30 Å, with a dipole correction. Its k-mesh is 2×2 shifted for structures and 3×3 for energies, which are extrapolated from a Gaussian smearing of 0.2 eV. Each energy had a search for lower electronic states. rev-vdW-DF2's also tested for a magnet, and the other methods have spin only where it found one. In a bond or a structure the slab's atoms are marked (s) and the layer's (l), and z is from the slab's highest atom under the layer alone. Atoms count as bonded within 1.22 times the sum of their covalent radii plus 0.1 Å, and hollows of different stacking aren't told apart. Wavenumbers are with the slab held still, so by the reduced mass the stretch of a bond to one of its atoms is too low, by up to about half where that atom is much the lighter. The layer is held still too, so the stretch of a heavy atom's bond to one of its light atoms can be several times too low. The layer serves as the surface. Its atoms stay near their places in the lowest arrangement found in which all touch the slab, and none of the slab's moves by over about 1.8 Å. Each energy is taken against that layer alone. Whatever the equation names is added to the whole layer. Whether such a layer would form, or last at a process's temperature, isn't tested here.", "the_layer_alone_in_rev-vdW-DF2": {"copies_by_their_bonds": {"Si to 1 Si": 10, "Si to 1 Mo and 2 Si": 5, "Si to 1 Mo and 3 Si": 2, "no bond to the slab": 2, "Si to 1 Mo and 1 Si": 1, "Si to 1 Mo and 4 Si": 1}, "contacts_of_bonding_length_between_copies": {"Si–Si": 33}, "it_rebuilds_the_face": "It moves atoms of the slab by up to about 1.6 Å."}, "known_errors": ["Against 9 binding energies of H, O and small molecules on Ru, Rh and Ir, derived from measurements, the mean absolute error was 0.33 eV (29% of the mean size) in rev-vdW-DF2, 0.49 (43%) in r²SCAN+rVV10, 0.33 (29%) in optB88-vdW and 0.29 (25%) in RPBE. In rev-vdW-DF2, all of them were too strong. RPBE's error is mostly that of NH₃ and two alkanes, which it binds too weakly or not at all. In rev-vdW-DF2, 7 differences between them of over 0.2 eV (0.61 on average) were 25% off, and 100% had the right sign. So rev-vdW-DF2 missed our pass mark (0.2 eV and 25%, with differences under 50% off and 85% right in sign). Trends between faces are barely tested. No measured case had a halogen, a precursor or a large ligand, or was on Mo or a compound.", "In all 26 whole reactions that were checked against tabulated enthalpies (of metal halides, carbonyls and RuO₄), all four methods put the way from the gaseous precursor to the film too far uphill, by a mean 1.6 to 1.9 eV a molecule (47% to 57% of the mean size). Their spread doesn't show this error, and how it's shared among the steps is unknown.", "That check is of clean faces. Among spectators only two values were checked, water's binding among O on Ru and CO's barrier to burning among O on Rh (with 0.44 of a layer, against the measured 0.5), and the mean absolute error was 0.18 eV (20% of the mean size) in rev-vdW-DF2, 0.33 (37%) in r²SCAN+rVV10, 0.18 (21%) in optB88-vdW and 0.27 (30%) in RPBE. These are too few for a pass.", "A lower arrangement may exist. A fragment that is no step's reactant has seldom had such a start.", "Of 161 random states and tops on covered faces, a search twice as long from another seed found one lower by over 0.1 eV for 29 (18%), by 1.12 eV at most, and only a higher one for 25. It found one for 1 of the 2 that had none.", "In 14 random cases with no spin in the narrower cells, VASP's r²SCAN+rVV10 gave the saddles' heights over their two ends within 0.008 eV of this program's on average (1.0% of their mean size), and 0.04 eV at worst."], "search": "The learned potential PET-MAD relaxed 112 starts, and then 96 changes to the lowest. The starts brought the free molecule down onto the layer, so a lower form may lie behind a barrier. Another learned potential relaxed the lowest again, with more starts. DFT relaxed 5 of the proposed structures.", "reaction": "MoF6(g) → MoF6*", "its_energy_eV": {"covered": {"rev-vdW-DF2": -2.27, "r²SCAN+rVV10": -2.85, "optB88-vdW": -2.51, "RPBE": -1.8, "range": "1.05 eV, 45% of their mean size (0.58 eV without RPBE)", "signs": "agree"}, "clean": {"rev-vdW-DF2": -2.46, "r²SCAN+rVV10": -3.16, "optB88-vdW": -2.69, "RPBE": -1.92}}, "rise_from_the_clean_face_eV": {"rev-vdW-DF2": 0.2, "r²SCAN+rVV10": 0.31, "optB88-vdW": 0.18, "RPBE": 0.12, "range": "0.19 eV, 94% of their mean size (0.13 eV without RPBE)", "signs": "agree"}, "in_rev-vdW-DF2": {"bonded": "F to 1 Si (×2)", "bonded_on_the_clean_face": "F to 1 Si (×2)", "bonds_to_the_slab_Å": {"F2–Si(l)": [1.71], "F7–Si(l)": [1.73]}, "own_bonds_Å": {"Mo1–F2": 2.29, "Mo1–F3": 1.86, "Mo1–F4": 1.89, "Mo1–F5": 1.86, "Mo1–F6": 1.86, "Mo1–F7": 2.26}, "bader_charge_e": -1.53, "bader_charges_e": {"Mo1": 2.5, "F2": -0.85, "F3": -0.57, "F4": -0.62, "F5": -0.58, "F6": -0.57, "F7": -0.85}, "work_function_eV": {"the_layer_alone": 4.62, "with_it": 5.62}, "moment_of_the_cell_μB": 1.69, "structure_Å": "Mo1 0.00 0.00 6.21; F2 1.50 0.81 4.69; F3 -1.27 -0.67 7.39; F4 -1.08 1.08 5.10; F5 1.34 -1.28 6.26; F6 0.61 1.27 7.42; F7 -0.74 -1.48 4.67; Si(l) 1.18 0.61 3.02; Si(l) -0.42 -1.24 2.99"}, "doubts": ["Some of these results are doubtful; see the notes after them."], "notes_on_the_results": {"doubts": ["In MoF6* on the clean face one Mo–F bond is 2.40 Å, against another's 1.86, so that ligand has nearly left."]}, "run_times": ["a search for a fragment's layers with the learned potential PET-MAD (113 atoms): 2,237 s on 16 vCPUs (AMD EPYC).", "anneals by molecular dynamics, and relaxations with a learned potential, and not DFT (105 atoms): 147 s on one shared H100.", "relaxations with a learned potential, and not DFT, 2 runs (105 to 112 atoms): 1 to 35 s each on one shared H100.", "rev-vdW-DF2 relaxation of a slab in our DFT code, 10 runs (105 to 112 atoms): 83 to 1,200 s each on 16 vCPUs (AMD EPYC, Intel Xeon).", "rev-vdW-DF2 single point on a slab in our DFT code, with a search for lower electronic states, 5 runs (105 atoms): 35 to 846 s each on 16 vCPUs (AMD EPYC, Intel Xeon).", "a search for a fragment's poses with the learned potential PET-MAD (112 atoms): 1,075 s on 16 vCPUs (AMD EPYC).", "r²SCAN+rVV10 single point on a slab in our DFT code, with a search for lower electronic states, 2 runs (105 atoms): 219 to 295 s each on 16 vCPUs (Intel Xeon).", "optB88-vdW single point on a slab in our DFT code, with a search for lower electronic states, 2 runs (105 atoms): 58 to 86 s each on 16 vCPUs (AMD EPYC, Intel Xeon).", "RPBE single point on a slab in our DFT code, with a search for lower electronic states, 2 runs (105 atoms): 51 to 73 s each on 16 vCPUs (AMD EPYC, Intel Xeon).", "rev-vdW-DF2 single point on a slab in our DFT code, with a search for lower electronic states (112 atoms): 194 s on 32 vCPUs (AMD EPYC).", "rev-vdW-DF2 force constants of an adsorbate by finite differences in our DFT code, 2 runs (112 atoms): 409 to 1,162 s each on 16 vCPUs (AMD EPYC, Intel Xeon).", "r²SCAN+rVV10 single point on a slab in our DFT code, with a search for lower electronic states (112 atoms): 479 s on 32 vCPUs (Intel Xeon).", "optB88-vdW single point on a slab in our DFT code, with a search for lower electronic states (112 atoms): 133 s on 32 vCPUs (AMD EPYC).", "RPBE single point on a slab in our DFT code, with a search for lower electronic states (112 atoms): 127 s on 32 vCPUs (Intel Xeon)."]}